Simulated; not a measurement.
{"formula": "CaLa2Pd9", "space_group": "R-3m", "property": "Bader charges", "method": {"name": "r²SCAN, with Bader's analysis of the density", "program": "our DFT code", "known_error": "In our tests on over 100 crystals, our DFT code's and VASP's mean charges of an element differed by 0.01 e in the median, and by about 0.3 e at most, in perchlorates, where our DFT code's match a calculation with all the electrons."}, "notes": ["Sites are numbered by element in the order of the structure's list, and are given only where an element's atoms differ by 0.05 e or more.", "A Bader charge is not an oxidation state: in a salt it's usually smaller, and in an alloy it also counts how the atoms share the space.", "Our own script averages the atoms' charges, and gives any maximum of the density on a bond between two like atoms of a non-metal or metalloid to those atoms.", "Electrons between the atoms, as in an electride, count as an atom's unless the density has a maximum there."], "caution": "The crystal's structure or ground state is in some doubt; see the notes after the results.", "structure": {"cell": {"a": 5.397, "c": 27.116}, "sites": [["Ca", "3a", 0, 0, 0], ["La", "6c", 0, 0, 0.1363], ["Pd", "3b", 0, 0, 0.5], ["Pd", "6c", 0, 0, 0.333], ["Pd", "18h", 0.1656, 0.8344, 0.2497]], "relaxed_in": "r²SCAN", "starting_structure": "a calculated one from the Alexandria database"}, "values": {"mean_charges_e": {"Ca": 1.45, "La": 1.49, "Pd": -0.49}, "charges_of_unlike_sites_e": {"Pd1": -0.6, "Pd2": -0.39, "Pd3": -0.51}, "mean_basin_volumes_Å3": {"Ca": 14.2, "La": 20.7, "Pd": 19.2}}, "ground_state": {"method": "r²SCAN", "program": "our DFT code", "energy_above_hull_meV_per_atom": 57, "magnetic_order": "none"}, "notes_on_the_results": {"notes": ["The remaining notes are on the crystal's structure and ground state.", "Another structure of this formula, one from Alexandria in space group P4/mmm, lies 34 meV per atom below the crystal."]}, "run_times": {"this_property": ["Our DFT code, r²SCAN single point with Bader charges (12 atoms, 500 k-points): 63 s on 4 vCPUs (Intel Xeon)."]}}